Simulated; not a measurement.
{"material": "amorphous Ga₃₀In₂₉Sn₂₉Zn₁₂ oxide", "nominal_atomic_percent": {"Ga": 11.61, "In": 11.22, "O": 61.32, "Sn": 11.22, "Zn": 4.64}, "how_its_cells_were_made": "The learned potential PET-MAD-S 1.6 cooled 6 melts of about 98 atoms (starting temperature 3600 to 4200 K) at 78 to 93 K/ps, with its pressure corrected to DFT's, to 45% of their starting temperature, and then to 300 K in a few ps. VASP, in r²SCAN+rVV10 without spin, then relaxed each glass's atoms and volume at 0 K. Springs kept the hot anions from pairing. So fast a quench leaves more disorder than a real glass has, and the composition may really crystallise or unmix.", "cell": "Number 5 of 6. One cell's values scatter about the glass's.", "atoms_in_the_cell": {"Ga": 11, "In": 11, "O": 59, "Sn": 11, "Zn": 4}, "structure": {"method": "A learned potential's quench, last relaxed in r²SCAN+rVV10 by our DFT code.", "cubic_cell_side_angstrom": 10.617, "positions_angstrom": {"Ga": [[4.1, 3.95, 1.89], [8.56, 4.57, 7.93], [2.94, 2.85, 8.3], [4.01, 0.2, 9.07], [6.45, 4.43, 4.08], [8.9, 1.37, 6.33], [1.23, 5.42, 7.37], [0.55, 10.18, 2.8], [2.86, 8.32, 1.79], [7.83, 9.14, 4.02], [9.06, 6.12, 4.04]], "In": [[8.65, 9.39, 0.54], [2.75, 6.2, 10.16], [8.37, 5.19, 0.5], [5.97, 2.55, 7.09], [6.21, 6.77, 6.39], [5.67, 4.77, 9.55], [2.01, 0.64, 5.64], [0.35, 3.78, 10.32], [2.64, 6.43, 4.4], [0.01, 7.94, 9.05], [8.79, 1.89, 2.45]], "O": [[1.44, 7.48, 5.8], [7.42, 5.77, 4.86], [9.72, 3.56, 1.48], [0.66, 10.04, 4.63], [6.41, 8.83, 5.27], [0.23, 1.58, 6.79], [4.15, 7.66, 3.22], [2.53, 2.72, 1.51], [7.19, 2.92, 3.46], [7.34, 3.63, 10.07], [4.35, 7.83, 0.69], [1.76, 6.91, 8.33], [7.7, 0.25, 3.34], [10.28, 9.87, 9.77], [4.48, 6.42, 8.83], [1.85, 4.23, 8.77], [7.18, 8.31, 2.46], [7.94, 0.84, 0.71], [0.1, 1.19, 2.23], [10.16, 2.1, 9.53], [10.53, 5.06, 4.13], [1.67, 7.94, 0.29], [3.82, 9.0, 8.71], [5.27, 3.8, 5.4], [3.48, 9.76, 5.8], [5.49, 0.58, 8.04], [8.04, 2.98, 7.13], [4.13, 6.99, 6.0], [5.75, 5.16, 2.55], [9.57, 5.07, 9.38], [1.13, 5.41, 0.73], [6.54, 8.27, 7.84], [2.39, 1.18, 8.97], [9.38, 7.41, 10.61], [6.69, 9.31, 10.36], [5.11, 2.37, 2.02], [1.15, 9.66, 7.37], [4.08, 4.83, 0.34], [6.52, 1.07, 5.71], [3.87, 1.54, 4.13], [3.26, 4.64, 3.43], [1.59, 7.36, 2.86], [9.32, 2.25, 4.74], [9.22, 7.91, 4.46], [8.73, 10.07, 5.83], [4.69, 3.24, 8.54], [3.12, 2.19, 6.59], [2.12, 4.75, 5.89], [10.05, 8.97, 2.05], [6.9, 5.37, 7.78], [5.1, 10.4, 2.75], [4.32, 0.38, 0.23], [10.2, 4.7, 6.9], [2.36, 10.05, 2.27], [6.58, 6.44, 0.16], [8.28, 0.57, 8.04], [1.49, 2.54, 4.38], [9.6, 7.63, 7.33], [9.04, 6.18, 2.21]], "Sn": [[3.33, 3.34, 4.96], [0.41, 0.62, 8.59], [5.52, 7.96, 9.56], [3.54, 1.04, 1.97], [0.14, 7.07, 1.5], [2.89, 8.27, 7.05], [5.75, 7.07, 1.99], [0.05, 3.53, 5.36], [10.38, 8.73, 5.9], [6.9, 10.05, 7.01], [5.99, 1.33, 3.76]], "Zn": [[8.17, 1.85, 9.64], [6.12, 0.12, 0.92], [4.65, 9.16, 4.38], [0.85, 3.0, 2.45]]}}, "density": {"method": "The volume that VASP's r²SCAN+rVV10 gave after the learned potential's quench.", "known_error": "It was 4% from the measured density (root mean square) in 45 oxide glasses and dense films.", "g_per_cm3": 6.3}, "thermal_conductivity": {"method": "Calculated by the harmonic theory of Allen and Feldman, in r²SCAN+rVV10 without spin, by our plane-wave PAW DFT code. That relaxed the cell's atoms again at its volume, to 0.003 eV/Å, and found its force constants by perturbation theory, at 500 eV and Γ. They were interpolated to 4×4×4 wavevectors, with the long-ranged forces of the Born charges. A mode's diffusivity sums its couplings to the others by the heat flux, and we gave that sum's delta function a Gaussian's standard deviation of 1.1 meV, which is four spacings of the lower half of the modes. The modes have Bose–Einstein statistics, and the structure is frozen at every temperature. Anharmonicity, the long free paths of sound waves, any electrons' heat and a film's interfaces are left out.", "known_error": "It usually reads low, and it failed its check on films. For about 55 bulk oxide glasses at room temperature, it gave a median 0.8 of the measured value, and 0.65 to 1.1 for eight in ten. About a quarter of those were measured as diffusivities, which we multiplied by our own heat capacities. For 19 oxide and nitride films the median was 0.8 too, but that range was 0.5 to 1.6, and it predicted the changes between one laboratory's films no better than assuming none. In–Zn and In–Ga–Zn oxides read 0.45 to 0.75, and no oxide of Hf or Zr could be checked. Other temperatures are nearly unchecked, and the cold values can be much lower still, as Si₃N₄'s was at 100 K.", "at_300_k_w_per_m_k": 0.788, "along_x_y_and_z_at_300_k_w_per_m_k": [0.829, 0.794, 0.74], "by_temperature_w_per_m_k": {"100 K": 0.447, "150 K": 0.584, "200 K": 0.677, "250 K": 0.742, "300 K": 0.788, "400 K": 0.844, "500 K": 0.874, "600 K": 0.893}}, "dielectric_response": {"method": "Perturbation theory in r²SCAN+rVV10 by our DFT code, on a shifted 2×2×2 mesh, with the ions' part from the harmonic modes at Γ. One soft mode can dominate that part in a cell.", "known_error": "These weren't themselves checked against measurements. In 356 oxide cells both constants were a median 2% above those of a method in VASP, whose static constant erred by about 25% against measured oxides. That one was 1.6 to 1.8 times too high for five of nine films with much La or Zr, and only 0.4 to 0.6 of the four highest measured constants, those of Nb₂O₅, SrTa₂O₆, LaLuO₃ and a bismuth borate.", "electronic_dielectric_constant": 4.16, "static_dielectric_constant": 19.4, "mean_born_charges_e": {"Ga": 3.01, "In": 3.34, "O": -2.07, "Sn": 3.97, "Zn": 2.2}}, "run_times": ["r²SCAN+rVV10 relaxation, perturbation theory with a field and Allen–Feldman sums in our DFT code (96 atoms): 588 s on 16 vCPUs (AMD EPYC)."]}